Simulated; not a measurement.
{"material": "amorphous SiO₂/largely crystalline HfO₂ with an oxide layer of 75% Pr and 25% Zr", "family": "dipole layers between amorphous silica and largely crystalline hafnia", "design": {"dopant": "Zr", "codopant": "Pr", "share": 75}, "added_cations_1e14_per_cm2": {"Pr": 5.44, "Zr": 1.81}, "method": "Learned potentials made this structure. NEP89 quenched the two films, and PET-MAD relaxed them, and then, with every mass set to 25 u, melted the middle of the stack at 5000 K, held it at 3200 K for 4.5 ps, cooled it to 1400 K in 9 ps and then to 100 K, and relaxed it. r²SCAN in our DFT code at 500 eV (PAW, Γ point, dipole correction) then relaxed it for up to 12 steps, towards 0.12 eV/Å. Atoms tagged 0 stayed where the potentials put them, and those tagged 2 moved as one body. The undoped stacks' and crystalline oxides' values were calculated beforehand in our DFT code, with the same PAW files. A threshold shift is the vacuum step of a blank, which is the same stack with a layer of HfO₂, less this stack's. The learned potential is poor for open 4f shells, so it melted La in place of Pr, and only the DFT relaxation tells the two apart. There Pr is trivalent, with its 4f electrons held in the core, so their levels are left out of the gap.", "check_against_measurements": "This method missed its check: for six elements, differences between mean shifts were 0.32 V off, where 0.25 was allowed and predicting no change gives 0.44. That supports a large change's direction, and not its size. The other quantities are unchecked. No measured shift was compared for Pr. No measured shift was compared for Zr.", "limits": "There is no silicon channel, gate metal or fixed charge, and the layer was put at the interface by hand. The potentials have no explicit long-range electrostatics. PET-MAD's energies favour large dipoles more than r²SCAN's do, so it probably exaggerates differences between layers. The slab's free faces can set its gap. The melt's height is fixed by an assumed volume for each oxide, which the added thickness mostly repeats.", "note": "This is one small glass. Its step scatters from glass to glass by 0.6 to 1.2 V, depending on the layer, so only the mean of many is a prediction. A state's shares are as our DFT code divides it among the atoms, and another division would give other shares.", "caution": "Some of these results are doubtful; see the notes after them.", "zero_of_the_shifts": "The blank only adds HfO₂ to HfO₂, which should shift nothing, yet its vacuum step lies 0.26 ± 0.05 V from that of the stack with no layer, for an unknown cause. So the zero of these shifts is unsure by about that much, and those from the blank were mostly more negative than the measured ones.", "threshold_shift_of_all_cells_V": {"mean": -0.411, "standard_error": 0.062, "cells": 128, "mean_from_the_stack_with_no_layer": -0.146}, "r2SCAN": {"vacuum_step_hafnia_less_silica_eV": -1.351, "slab_gap_eV": 4.527, "highest_filled_state_shares": {"Si": 0.0, "O": 0.95, "Hf": 0.04, "Pr": 0.0, "Zr": 0.0}, "lowest_empty_state_shares": {"Si": 0.0, "O": 0.4, "Hf": 0.5, "Pr": 0.01, "Zr": 0.09}, "threshold_shift_V": -0.741, "largest_force_left_eV_per_angstrom": 0.075, "dopants": {"Pr": {"effective_coordination_number": 5.43, "oxygen_bond_angstrom": 2.434, "share_of_its_oxygens_on_Si": 0.58, "share_of_its_oxygens_on_Hf": 0.46}, "Zr": {"effective_coordination_number": 5.47, "oxygen_bond_angstrom": 2.1, "share_of_its_oxygens_on_Si": 0.42, "share_of_its_oxygens_on_Hf": 0.58}}, "Si_O_Si_bridges": 40, "oxygens_on_one_Si": 17, "O_O_bonds": 0}, "structure_from_the_learned_potentials": {"cell_angstrom": [10.5, 10.5, 29.0], "elements": "Si O Si Si Si O O O O Si O O Si O O O O O Si O O Si O O Si Si O Si O Si O O O O Si O O Si O Si O O O Si Si O Si Si Si O Si O O O Si O O O O O O O O Si O O O O O Si O O O Hf Hf Hf Hf Hf Hf O Hf O Hf O O O O O Hf Hf O O O O Hf O O O Hf O O O O O Hf O O O O Hf Hf Hf Hf O O O O O O O O Hf O Hf O O O Hf O O O O Hf O O O O Hf O Hf O O Hf O Pr Pr O Zr Pr O O O O Pr O O O O O O O Pr Zr Pr O", "tags": "111101100011101111100011001001100010010001111001001111000110010000110111121221211111212122211222211112121211212212112211112112211122112222221222111111111111111111111", "positions_angstrom": [[2.808, 8.889, 16.338], [9.504, 8.096, 11.913], [8.797, 6.056, 14.329], [2.678, 7.867, 9.242], [8.864, 7.868, 6.194], [10.133, 2.887, 11.946], [2.198, 7.538, 10.739], [5.533, 2.681, 6.532], [7.373, 4.471, 5.892], [2.384, 2.802, 8.747], [3.549, 9.274, 9.215], [9.103, 4.2, 10.115], [2.698, 2.655, 11.541], [10.433, 10.126, 8.423], [8.477, 9.406, 9.874], [8.864, 1.842, 9.307], [1.81, 10.14, 16.088], [3.003, 2.038, 10.027], [7.661, 8.167, 9.148], [9.747, 3.645, 5.243], [7.304, 3.575, 8.336], [9.928, 2.061, 5.623], [10.456, 5.703, 11.277], [8.258, 4.799, 15.265], [4.35, 5.27, 8.652], [6.373, 3.944, 7.042], [9.949, 0.217, 11.765], [0.784, 9.171, 7.41], [3.167, 4.187, 8.532], [4.494, 5.395, 14.471], [10.41, 1.284, 14.13], [6.188, 0.344, 5.513], [8.029, 0.079, 7.358], [1.421, 7.861, 8.096], [0.154, 3.981, 10.793], [2.064, 2.247, 7.284], [4.922, 0.519, 7.866], [6.105, 0.315, 11.882], [10.311, 8.581, 6.273], [8.949, 4.845, 6.024], [3.718, 6.763, 8.731], [4.548, 6.448, 13.23], [4.042, 8.877, 15.329], [8.906, 3.502, 8.669], [5.039, 9.909, 9.075], [1.906, 10.106, 6.727], [2.13, 1.106, 6.151], [8.886, 9.556, 11.459], [5.07, 1.144, 6.365], [5.334, 5.141, 7.383], [9.054, 6.584, 11.418], [6.378, 0.197, 15.041], [5.612, 0.258, 10.337], [7.986, 6.894, 10.189], [7.746, 10.481, 5.752], [3.649, 1.097, 5.567], [9.071, 6.394, 5.519], [5.142, 4.94, 10.036], [6.456, 1.813, 12.38], [9.815, 1.931, 7.252], [0.899, 1.515, 5.152], [4.964, 10.213, 12.845], [9.45, 4.824, 7.581], [9.256, 0.728, 8.191], [8.181, 7.773, 7.679], [7.981, 8.925, 5.313], [4.045, 2.978, 12.317], [7.424, 9.798, 12.172], [8.751, 1.072, 5.035], [0.161, 1.478, 12.56], [6.122, 8.661, 8.954], [0.829, 3.298, 9.367], [6.745, 9.095, 17.737], [7.068, 9.226, 23.535], [3.551, 4.963, 19.851], [8.818, 6.642, 22.436], [5.315, 1.39, 22.434], [5.197, 2.44, 18.545], [5.316, 6.64, 22.438], [0.322, 6.173, 18.135], [7.146, 5.109, 19.813], [8.798, 1.892, 16.61], [8.88, 2.431, 18.659], [3.5, 3.676, 18.21], [1.815, 0.021, 23.905], [8.81, 6.352, 20.188], [0.071, 5.234, 21.957], [1.772, 6.358, 20.314], [0.067, 9.229, 23.536], [1.816, 6.64, 22.441], [0.063, 10.483, 21.952], [5.273, 9.071, 19.911], [1.802, 3.86, 20.051], [3.564, 10.478, 21.95], [0.067, 3.977, 23.538], [7.068, 2.503, 22.146], [1.814, 2.827, 23.962], [1.438, 2.499, 16.476], [5.28, 7.597, 18.514], [3.574, 1.163, 18.319], [5.438, 6.452, 20.254], [8.818, 8.078, 23.963], [0.016, 3.636, 18.286], [5.316, 0.019, 23.907], [7.029, 10.208, 19.86], [0.068, 7.759, 22.146], [8.79, 3.845, 20.142], [5.35, 3.899, 19.953], [8.814, 0.02, 23.911], [3.541, 10.296, 19.822], [8.818, 1.391, 22.436], [3.567, 9.226, 23.534], [0.058, 10.145, 19.823], [1.816, 8.08, 23.965], [5.269, 1.133, 20.284], [1.984, 7.48, 16.476], [7.068, 10.476, 21.95], [3.566, 7.753, 22.149], [5.571, 4.143, 14.231], [8.698, 9.16, 19.697], [8.83, 1.122, 20.277], [7.511, 0.303, 16.582], [0.066, 2.511, 22.143], [1.831, 2.415, 18.57], [0.289, 8.839, 18.29], [7.068, 7.753, 22.147], [8.814, 5.269, 23.908], [1.812, 7.586, 18.648], [7.239, 3.759, 18.159], [6.797, 6.248, 18.009], [5.317, 2.827, 23.96], [3.563, 5.226, 21.954], [0.014, 5.027, 19.85], [9.171, 9.811, 16.296], [7.064, 5.227, 21.952], [3.566, 2.504, 22.147], [5.314, 5.268, 23.91], [3.565, 3.975, 23.538], [8.818, 2.828, 23.964], [1.814, 1.392, 22.432], [1.83, 1.118, 20.26], [5.317, 8.078, 23.961], [7.067, 3.975, 23.536], [1.816, 5.27, 23.917], [5.903, 8.451, 14.183], [2.025, 6.301, 12.561], [8.245, 5.88, 12.695], [6.577, 4.534, 16.313], [4.758, 1.72, 14.342], [3.477, 8.929, 17.942], [1.927, 9.08, 20.106], [5.201, 6.009, 15.834], [5.607, 2.714, 16.497], [6.216, 4.055, 11.709], [1.808, 4.08, 11.493], [10.435, 5.969, 14.341], [8.069, 7.36, 14.943], [7.002, 1.16, 18.411], [3.609, 6.411, 18.443], [1.795, 1.524, 12.308], [0.112, 1.05, 18.33], [1.154, 4.934, 16.183], [0.199, 0.873, 16.075], [8.88, 7.795, 17.616], [2.928, 4.98, 14.623]]}, "structure_after_r2SCAN": {"cell_angstrom": [10.5, 10.5, 29.0], "elements": "Si O Si Si Si O O O O Si O O Si O O O O O Si O O Si O O Si Si O Si O Si O O O O Si O O Si O Si O O O Si Si O Si Si Si O Si O O O Si O O O O O O O O Si O O O O O Si O O O Hf Hf Hf Hf Hf Hf O Hf O Hf O O O O O Hf Hf O O O O Hf O O O Hf O O O O O Hf O O O O Hf Hf Hf Hf O O O O O O O O Hf O Hf O O O Hf O O O O Hf O O O O Hf O Hf O O Hf O Pr Pr O Zr Pr O O O O Pr O O O O O O O Pr Zr Pr O", "tags": "111101100011101111100011001001100010010001111001001111000110010000110111121221211111212122211222211112121211212212112211112112211122112222221222111111111111111111111", "positions_angstrom": [[2.944, 8.865, 16.024], [9.54, 8.049, 11.811], [8.897, 6.01, 14.155], [2.684, 7.879, 9.226], [8.864, 7.868, 6.194], [10.156, 2.867, 11.874], [2.177, 7.603, 10.711], [5.533, 2.681, 6.532], [7.373, 4.471, 5.892], [2.384, 2.802, 8.747], [3.558, 9.282, 9.203], [9.091, 4.204, 10.109], [2.736, 2.623, 11.502], [10.433, 10.126, 8.423], [8.468, 9.38, 9.807], [8.863, 1.845, 9.302], [1.972, 10.122, 15.726], [3.018, 2.011, 9.989], [7.631, 8.145, 9.123], [9.747, 3.645, 5.243], [7.304, 3.575, 8.336], [9.928, 2.061, 5.623], [10.522, 5.688, 11.17], [8.41, 4.728, 15.068], [4.35, 5.27, 8.652], [6.373, 3.944, 7.042], [10.009, 0.174, 11.588], [0.784, 9.171, 7.41], [3.167, 4.187, 8.532], [4.588, 5.431, 14.258], [10.369, 1.204, 13.949], [6.188, 0.344, 5.513], [8.029, 0.079, 7.358], [1.421, 7.861, 8.096], [0.179, 3.975, 10.748], [2.064, 2.247, 7.284], [4.922, 0.519, 7.866], [6.184, 0.297, 11.779], [10.311, 8.581, 6.273], [8.949, 4.845, 6.024], [3.718, 6.763, 8.731], [4.625, 6.463, 13.007], [4.207, 8.842, 15.075], [8.904, 3.501, 8.661], [5.049, 9.892, 9.044], [1.906, 10.106, 6.727], [2.13, 1.106, 6.151], [8.935, 9.511, 11.365], [5.07, 1.144, 6.365], [5.334, 5.141, 7.383], [9.1, 6.544, 11.295], [6.494, 0.114, 14.799], [5.716, 0.264, 10.238], [7.977, 6.86, 10.132], [7.746, 10.481, 5.752], [3.649, 1.097, 5.567], [9.071, 6.394, 5.519], [5.149, 4.937, 10.017], [6.552, 1.783, 12.28], [9.815, 1.931, 7.252], [0.899, 1.515, 5.152], [5.006, 10.191, 12.685], [9.45, 4.824, 7.581], [9.256, 0.728, 8.191], [8.181, 7.773, 7.679], [7.981, 8.925, 5.313], [4.098, 2.904, 12.263], [7.481, 9.753, 12.105], [8.751, 1.072, 5.035], [0.182, 1.432, 12.409], [6.09, 8.609, 8.93], [0.829, 3.302, 9.335], [6.877, 9.045, 17.429], [7.199, 9.227, 23.185], [3.667, 4.96, 19.506], [8.949, 6.643, 22.086], [5.446, 1.392, 22.084], [5.331, 2.427, 18.238], [5.447, 6.641, 22.087], [0.427, 6.165, 17.782], [7.272, 5.094, 19.482], [8.919, 1.846, 16.324], [9.002, 2.412, 18.332], [3.624, 3.671, 17.882], [1.946, 0.022, 23.555], [8.938, 6.356, 19.827], [0.202, 5.235, 21.607], [1.887, 6.349, 19.965], [0.198, 9.23, 23.186], [1.947, 6.642, 22.091], [0.194, 10.484, 21.602], [5.386, 9.056, 19.566], [1.918, 3.851, 19.708], [3.696, 10.479, 21.6], [0.198, 3.978, 23.188], [7.199, 2.505, 21.796], [1.945, 2.828, 23.611], [1.574, 2.46, 16.16], [5.406, 7.574, 18.16], [3.709, 1.148, 17.976], [5.575, 6.456, 19.905], [8.949, 8.079, 23.613], [0.138, 3.627, 17.94], [5.447, 0.02, 23.556], [7.138, 10.176, 19.528], [0.199, 7.76, 21.796], [8.923, 3.84, 19.81], [5.469, 3.903, 19.629], [8.946, 0.021, 23.56], [3.663, 10.274, 19.479], [8.949, 1.392, 22.086], [3.698, 9.228, 23.184], [0.189, 10.129, 19.497], [1.947, 8.082, 23.614], [5.395, 1.122, 19.949], [2.109, 7.468, 16.151], [7.2, 10.478, 21.6], [3.697, 7.754, 21.798], [5.675, 4.186, 14.014], [8.824, 9.159, 19.362], [8.963, 1.112, 19.941], [7.654, 0.247, 16.293], [0.197, 2.512, 21.793], [1.975, 2.398, 18.241], [0.426, 8.844, 17.964], [7.199, 7.754, 21.797], [8.945, 5.27, 23.558], [1.927, 7.581, 18.307], [7.344, 3.714, 17.864], [6.937, 6.209, 17.68], [5.448, 2.828, 23.61], [3.694, 5.227, 21.604], [0.135, 5.016, 19.503], [9.312, 9.756, 16.024], [7.195, 5.228, 21.602], [3.697, 2.505, 21.797], [5.446, 5.269, 23.56], [3.696, 3.976, 23.188], [8.949, 2.829, 23.613], [1.945, 1.394, 22.082], [1.97, 1.109, 19.922], [5.448, 8.079, 23.611], [7.198, 3.976, 23.186], [1.947, 5.271, 23.567], [6.025, 8.384, 13.916], [2.061, 6.277, 12.472], [8.29, 5.826, 12.562], [6.687, 4.539, 16.049], [4.835, 1.644, 14.188], [3.58, 8.929, 17.628], [2.057, 9.061, 19.789], [5.334, 6.066, 15.586], [5.711, 2.696, 16.198], [6.314, 4.012, 11.625], [1.847, 4.05, 11.462], [10.533, 5.944, 14.123], [8.182, 7.301, 14.799], [7.117, 1.13, 18.098], [3.734, 6.405, 18.11], [1.816, 1.486, 12.229], [0.251, 1.042, 18.026], [1.215, 4.855, 15.92], [0.323, 0.796, 15.826], [8.992, 7.767, 17.33], [3.041, 4.984, 14.445]]}, "notes_on_the_results": {"known_limit": "Where our DFT code holds a lanthanide's 4f shell in the core, it uses pslibrary's PAW files with an added f projector. That projector was set by agreement with VASP, so a repeat in VASP isn't wholly independent. "}, "run_times": ["melt and quench of 2 cells with the learned potential PET-MAD, 64 runs (165 atoms): 2,134 to 5,197 s each on 4 vCPUs (AMD EPYC, Intel Xeon).", "r²SCAN relaxation in our DFT code, 128 runs (165 atoms): 143 to 984 s each on 16 vCPUs (AMD EPYC, Intel Xeon).", "HSE06 single point in our DFT code, 4 runs (165 atoms): 661 to 1,002 s each on 16 vCPUs (AMD EPYC, Intel Xeon)."]}